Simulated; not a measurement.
{"formula": "Ni2RuCu", "space_group": "P4/mmm", "property": "magnetic ground state among collinear orders", "method": {"name": "r²SCAN", "program": "dft", "known_error": "On metals of V to Ni other than oxides and halides in our tests, it told rightly whether a magnet has a net moment or is an antiferromagnet in 82 of 96, made strong magnets' net moments 14% too large on average, and gave moments to 13 of 22 that have no magnetic order. Its competing phases and elements may have used any of our builds. Put on one zero, their energies agreed within 0.13 meV per atom in nine of ten, but about one magnetic run in fifty ended in another state."}, "notes": ["The moments are spins alone, and a site's is that within a sphere whose radius is about 0.4 of its atom's shortest bond.", "The polarisation is averaged over about 0.1 eV.", "Moments that are too large can reverse the polarisation's sign, as they do in iron.", "In our tests r²SCAN made most magnetic metals' net moments too large, a few by over half. A weak moment can be several times too large, and even a large one may not be real."], "caution": "Some of these results are doubtful; see the notes after them.", "values": {"magnetic_order": "ferromagnetic", "kind_of_order_is_decided_in_this_method": false, "net_moment_μB_per_formula_unit": 1.08, "magnetisation_T": 0.27, "site_moments_μB": {"Ni": 0.39, "Ru": 0.36}, "spin_polarisation_at_fermi_level_percent": 5, "list_of_orders": [{"order": "parallel spins (0.3 μB on Ru)", "energy_meV_per_magnetic_atom": 0}, {"order": "spins opposed in all of the Ni–Ni pairs at 3.44 Å (0.2 μB on Ru)", "energy_meV_per_magnetic_atom": 4.5}, {"order": "no moments", "energy_meV_per_magnetic_atom": 6.0}]}, "structure": {"cell": {"a": 2.563, "c": 7.02}, "sites": [["Ni", "2g", 0, 0, 0.2549], ["Ru", "1c", 0.5, 0.5, 0], ["Cu", "1d", 0.5, 0.5, 0.5]], "relaxed_in": "r²SCAN", "starting_structure": "a calculated one from the Alexandria database"}, "ground_state": {"method": "r²SCAN", "program": "dft", "energy_above_hull_meV_per_atom": 101}, "notes_on_the_results": {"notes": ["By their coarse meshes of k-points, the list's energies can be several meV off.", "The magnetic order is undecided, since the lowest states are too close to rank with confidence. The values are for one of them. DFT often gives a metal weak moments that the real one lacks, so this one's may not be real.", "This is the lowest state found from 14 collinear starts. The list's distances and energies, per Ni or Ru atom, are from rougher runs with fewer k-points, on the structure relaxed from parallel spins.", "The ground state leaves out spin–orbit coupling, which is strong on Ru, and can change or remove the moments, and with them the order and any gap."]}}